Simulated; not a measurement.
{"formula": "K2MgH4", "space_group": "I4/mmm", "property": "point defect", "of": {"defect": "Sm on K's site"}, "method": {"name": "r²SCAN supercell at one k-point, searched from several starting structures in PBEsol, corrected for its size, and set against HSE06's band edges, with the 4f electrons of Sm held in the core, as many as Sm³⁺ has", "program": "VASP 6.6.1, with our DFT code for the band edges and the permittivity, and pydefect 0.10.1 for the correction", "known_error": "This sort of defect wasn't checked systematically, but donors' levels deeper than 0.1 eV were 0.4 eV from measured ones on average, and anion vacancies' 0.6 eV; any level at which the 4f shell of Sm gains or loses an electron is missing, and so is any charge that needs one; formation energies were 0.5 eV off for Schottky and Frenkel pairs, nearly all in halides, and a like calculation of neutral oxygen vacancies was 0.8 eV off."}, "notes": ["Charges from +2 to −2 were calculated, in a supercell of 63 atoms whose images lie 10.9 Å apart. There, at one mean-value k-point, away from Γ, VASP relaxed 20 defect structures with PBEsol, and then, with r²SCAN, the best at each charge that the defect held. A relaxation stops, often at its first step in the second functional, once it is predicted to gain under 4 meV more in the first or 8 meV in the second, and that gain is counted. One that runs out of steps may have up to 50 meV left. The size correction (after Kumagai and Oba) uses a static permittivity of 6.4 to 7.6 by axis.", "The 4f electrons of Sm are held in the core, so any band edge, level or trapping that they would bring is left out.", "Each charge's spin was chosen at a k-point that splits degenerate levels, and in PBEsol unless another came close there, so a higher one may be the true one. Only the nearest neighbours are listed, so longer bonds may be left out. HSE06 often makes so wide a gap too narrow, by a few tenths of an eV or, in the widest, by over 2 eV, so levels may lie further from one edge or both than is given, and one just inside the true gap may be missed. The edges' error also passes into the formation energies of charged states, and of those with a shallow or localised carrier.", "The remaining notes are on the crystal's structure and ground state.", "The gap in r²SCAN is typically 20 to 30% too narrow, by our tests."], "caution": "Some of these results are doubtful; see the notes after them.", "values": {"host_band_gap_eV": 4.51, "stable_charges": [2, 1, 0], "transition_levels": [{"charges": "+2/+1", "above_valence_band_eV": 3.5, "below_conduction_band_eV": 1.01}, {"charges": "+1/0", "above_valence_band_eV": 3.9, "below_conduction_band_eV": 0.61}], "formation_energy_with_fermi_level_at_valence_band_top_eV": {"+2": -4.83, "+1": -1.33, "0": 2.57, "-1": 7.13, "-2": 12.32}, "formation_energy_with_fermi_level_in_mid_gap_eV": -0.32, "growth_for_these_energies": {"chemical_potentials_from_elements_at_0_K_eV": {"Sm": -1.08, "K": 0.0}, "in_equilibrium_with": ["elemental K", "elemental Mg", "solid SmH₂ from the Materials Project"]}, "unpaired_electrons_outside_4f_shells": {"+2": 0, "+1": 1, "0": 2}, "capture_of_a_carrier": {"charge_before": 1, "captures": "hole", "zero_phonon_line_eV": 3.5, "relaxation_energy_eV": 1.29, "mean_phonon_energy_meV": 70, "huang_rhys_factor": 18.5, "classical_barrier_to_nonradiative_capture_eV": 0.96, "emission_peak_if_radiative_eV": 2.22, "emission_width_at_300_K_eV": 0.75}}, "structure": {"cell": {"a": 4.009, "c": 13.529}, "sites": [["K", "4e", 0, 0, 0.3558], ["Mg", "2a", 0, 0, 0], ["H", "4c", 0, 0.5, 0], ["H", "4e", 0, 0, 0.1479]], "relaxed_in": "r²SCAN", "starting_structure": "a measured one, of the deuterated compound, from the Crystallography Open Database"}, "ground_state": {"method": "r²SCAN", "program": "our DFT code", "energy_above_hull_meV_per_atom": 0, "magnetic_order": "none"}, "notes_on_the_results": {"notes": ["Aligned by the mean electrostatic potential, HSE06's valence-band top lies 0.38 eV below r²SCAN's, and its conduction-band bottom 0.13 eV above r²SCAN's, whose gap is 4.00 eV with the supercell's settings. Unless it is said below, a deep level stays put while those edges move, so its depth changes by that edge's shift.", "No negative state was found to be stable in the gap (though the crossing (0/−1) lies only 0.05 eV inside the conduction band).", "At a charge of +2, it has 9 H at 2.29 to 2.42 Å, where K had 9 H at 2.80 to 2.83 Å, and lies 0.4 Å off the site, and one H atom has moved 0.9 Å towards the defect's site. At a charge of +1, with one unpaired electron and 65% of the atoms' spin on one Sm, it has 8 H at 2.31 to 2.58 Å, where K had 9 H at 2.80 to 2.83 Å (of which 1 H is now 3.17 Å away), and lies 0.3 Å off the site. At a charge of 0, with two unpaired electrons and 60% of the atoms' spin on one Sm, it has 8 H at 2.29 to 2.97 Å, where K had 9 H at 2.80 to 2.83 Å (of which 1 H is now 3.22 Å away), and lies 0.4 Å off the site.", "At a charge of −2 it or the atoms near it can rearrange, but the best such structure that was found misses being stable by 0.73 eV where it comes nearest: it has 7 H at 2.27 to 2.84 Å, where K had 9 H at 2.80 to 2.83 Å (of which 2 H are now 3.52 to 3.85 Å away), and lies 0.6 Å off the site.", "By these energies the crystal can't form from H₂ at 1000 K and 1 bar (−0.71 eV for H), so the growth that needs the least of that gas is taken, whether or not it is the best.", "At a charge of +1 the defect can capture a hole from the valence-band top, which frees 3.50 eV. The atoms then move, by 4.4 amu^½ Å in mass-weighted distance, and give 1.29 eV to phonons, so the emission peaks at 2.22 eV. Of that relaxation, 0.45 eV is the correction for the cell's size, mostly for the ions' polarisation beyond it. The motion and its forces are only those within the cell. By the forces that set off that motion, the phonons' mean energy is 70 meV, and so the Huang–Rhys factor is 18. That makes the band 0.70 eV wide at half its height in the cold, and 0.75 eV at 300 K. The two states' parabolas cross 0.96 eV up, which is the classical barrier to capture without light. Any error in HSE06's gap passes into these energies. Stiff modes rule the phonons' mean energy, so the Huang–Rhys factor is a lower bound. This isn't the light of a transition within Sm's own d or f shells, which wasn't calculated. The hole is taken from its band's edge, though by this method it first traps itself in this crystal, by 0.43 eV, which would lower the zero-phonon line by as much. In our tests in GaN, this method's emission peaks were 0.15 to 0.9 eV too low.", "With the Fermi level less than 2.42 eV above the valence-band top its energy is below zero, so it would form until it had pushed the Fermi level back."]}, "run_times": {"this_property": ["Our DFT code, r²SCAN single point (7 atoms, 100 k-points): 4 s on 4 vCPUs (AMD EPYC).", "Our DFT code, HSE06 single point with band energies (7 atoms, 75 k-points, bands at 5 k-points): 17 s on 16 vCPUs (AMD EPYC).", "Our DFT code, r²SCAN single point with band energies (7 atoms, 147 k-points, bands at 4 k-points): 4 s on 4 vCPUs (AMD EPYC).", "Our DFT code, r²SCAN DFPT Γ-point phonons, permittivity and Born charges with their ground state (7 atoms, 100 k-points, further k-points of its own for the field's response): 17 s on 4 vCPUs (AMD EPYC).", "pydefect, finite-size charge corrections, 20 runs: 2 to 3 s each on 4 vCPUs, summing to 54 s.", "Its runs, timed or not, include those on the perfect crystal, and any on an element, but not those behind its hull of competing phases."]}}